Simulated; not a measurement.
{"conductor": "AuAl2 (fluorite)", "fault": "antiphase boundary on (0 0 1), with the vector 1/2[1 0 0]", "series": ["Planar faults in AuAl2 (fluorite)", "The antiphase boundary on (0 0 1), with the vector 1/2[1 0 0], in fluorite conductors"], "method_of_the_energies": "Plane-wave PAW DFT in our DFT code, at 0 K, without vibrations or spin–orbit coupling. The periodic cell has 39 atoms, and two faults about 20 Å apart, which an inversion makes alike. r²SCAN relaxed its atoms (to 0.015 eV/Å, on a coarser mesh, and without the program's test for saddles) and its third vector. The energies are single points on a mesh of 668 k-points in the whole zone, in 2 layers along the normal, with a Gaussian smearing of 0.15 eV extrapolated to none, and with the search for lower electronic states on. Those in PBEsol and RPBE are on r²SCAN's structures, scaled evenly to each method's own bulk volume. The plane waves fade out smoothly around 450 eV in r²SCAN, 450 eV in PBEsol and 450 eV in RPBE. The fault's energy is the excess over the perfect crystal, on the same k-points in the plane, so that much of their error cancels.", "method_of_the_resistance": "Landauer transmission at zero bias between two semi-infinite perfect crystals, from plane-wave PAW DFT in our DFT code, in r²SCAN, PBEsol, LAK (the meta-GGA of Lebeda, Aschebrock and Kümmel) and PBEsol+SOC (with spin–orbit coupling), all on one structure. The junction's potential comes from a slab of 51 atoms, with about 15 Å or more of each crystal, k-points that span 38 Å or more, a Gaussian smearing of 0.1 eV and no search for lower electronic states. The program then solved that slab again with Fermi–Dirac occupations at 300 K, on k-points that it chose for an error of 2% in the resistance (784 inequivalent ones in r²SCAN, where the table of runs counts the first run's). Each crystal's potential comes from a bulk run of its own. The plane waves fade out smoothly around 420 eV in r²SCAN, 330 eV in PBEsol, 570 eV in LAK and 330 eV in PBEsol+SOC. The conductance per area, G, is averaged over the electrons' energies at 300 K, with the atoms at rest, and is summed over 1,402 inequivalent k-points in r²SCAN, which the program refined. With G₁ and G₂ the perfect crystals' ballistic conductances, the specific resistance is 1/G − (1/G₁ + 1/G₂)/2, a formula that takes the arriving electrons' directions to be randomised. 1 fΩ m² is 10⁻¹⁵ Ω m². The junction is one fault of the periodic cell, cut midway to the next on each side, and not relaxed again.", "structure_found_by": "The crystal above a plane was moved by the vector. r²SCAN relaxed that from a shaken start, in its smallest repeat. So it's the sharp fault, with no search for a wider or rebuilt one.", "tests": "For four faults in Cu, Ru and NiAl, a cell about 1.5 times as long, on finer meshes, changed the energy by under 1% and the resistance by under 3%. On 15 ordered grain boundaries in 11 conductors, 25 Å of each crystal in the slab changed the resistance by at most 0.5%. As a second code, SIESTA with TBtrans repeated 21 of our smaller general boundaries and faults in PBEsol, on the same structures and by the same formula. Of those, 9 had guests, and all were drawn at random. Our DFT code's whole resistance differed from SIESTA's by a median 0.9%, and by at most 19%.", "lab_check": "We found no usable measurement of the resistance of a boundary or fault in such a compound. On elemental metals' clean boundaries this method missed its lab check, as in earlier studies, since real polycrystals resisted up to several times as much. These energies haven't been compared with measurements.", "geometry": {"r²SCAN_lattice_constants_A": [6.012, 6.012, 6.012], "further_slide_as_it_relaxed_A": 0.0}, "energy_J_m2": {"r²SCAN": 0.705, "PBEsol": 0.641, "RPBE": 0.618}, "resistance": {"r²SCAN": {"specific_resistance_fOhm_m2": 0.604, "conductance_per_fOhm_m2": 0.5076, "perfect_crystal's_ballistic_conductance_per_fOhm_m2": 0.732, "percent_of_channels_reflected": 30.7, "program's_estimate_of_the_k_sum's_error_in_the_conductance_percent": 0.9}, "PBEsol": {"specific_resistance_fOhm_m2": 0.543, "conductance_per_fOhm_m2": 0.5298, "perfect_crystal's_ballistic_conductance_per_fOhm_m2": 0.744, "percent_of_channels_reflected": 28.8, "program's_estimate_of_the_k_sum's_error_in_the_conductance_percent": 0.9}, "LAK": {"specific_resistance_fOhm_m2": 0.607, "conductance_per_fOhm_m2": 0.5078, "perfect_crystal's_ballistic_conductance_per_fOhm_m2": 0.734, "percent_of_channels_reflected": 30.8, "program's_estimate_of_the_k_sum's_error_in_the_conductance_percent": 0.9}, "PBEsol+SOC": {"specific_resistance_fOhm_m2": 0.646, "conductance_per_fOhm_m2": 0.4598, "perfect_crystal's_ballistic_conductance_per_fOhm_m2": 0.654, "percent_of_channels_reflected": 29.7, "program's_estimate_of_the_k_sum's_error_in_the_conductance_percent": 0.9}}, "its_range_across_methods_as_percent_of_their_mean": 17.2, "resistivity_that_one_such_fault_across_a_line_every_10_nm_would_add_uOhm_cm": {"r²SCAN": 6.04, "PBEsol": 5.43, "LAK": 6.07, "PBEsol+SOC": 6.46}, "copper_by_the_same_methods": {"of": "the mean of six asymmetric high-angle grain boundaries", "specific_resistance_fOhm_m2": {"r²SCAN": 0.185, "PBEsol": 0.184, "LAK": 0.19}, "this_one's_over_that": {"r²SCAN": 3.3, "PBEsol": 3.0, "LAK": 3.2}}, "the_fault": {"about": "In r²SCAN, against the perfect crystal with as many atoms. An atom is disturbed if its dozen or so nearest neighbours lie, as a root mean square, over 0.26 Å from their places on either side, where one of the wrong element counts as missing.", "repeat's_area_A2": 18.1, "excess_volume_A3_per_A2": 0.07, "disturbed_atoms_per_nm2": 22.1, "thickness_of_their_layer_A": 3.1, "change_in_pairs_within_2.8_A_per_nm2": {"Al–Al": 0.0, "Al–Au": 0.0, "Au–Au": 0.0}, "shortest_distances_A": {"Al–Al": {"here": 2.99, "in_the_bulk": 3.01}, "Al–Au": {"here": 2.59, "in_the_bulk": 2.6}, "Au–Au": {"here": 3.13, "in_the_bulk": 4.25}}, "roomiest_hole's_distance_to_its_atoms_A": {"here": 2.61, "in_the_bulk": 2.6}}, "structure": {"repeat_in_the_plane_A": [[4.2512, 0.0, 0.0], [0.0, 4.2512, 0.0]], "lower_crystal": {"fills_the_heights_below_A": -0.751, "vectors_A": [[-4.2512, 0.0, 0.0], [0.0, -4.2512, 0.0], [2.1256, 2.1256, 3.0061]], "atoms_A": [["Al", 2.126, 4.251, 1.503], ["Al", 2.126, 8.502, 4.509], ["Au", 2.126, 2.126, 0.0]]}, "atoms_between_A": [["Au", 2.126, 2.126, 0.0], ["Al", 2.12, 0.0, 1.504], ["Al", -0.002, 2.126, 1.505], ["Au", 4.245, 0.0, 3.011], ["Al", 4.243, 2.125, 4.514], ["Al", 2.119, -0.001, 4.515], ["Au", 2.118, 2.125, 6.033], ["Al", 4.244, 2.123, 7.508], ["Al", 2.119, -0.002, 7.508], ["Au", 4.245, -0.004, 8.987], ["Al", 0.004, 2.122, 10.554], ["Al", 2.121, -0.005, 10.554], ["Au", -0.004, -0.003, 12.12], ["Al", 2.121, -0.002, 13.599], ["Al", 4.246, 2.122, 13.599], ["Au", 2.12, 2.123, 15.074], ["Al", 2.121, -0.003, 16.594], ["Al", -0.003, 2.124, 16.595], ["Au", -0.005, -0.002, 18.096], ["Al", 4.241, 2.124, 19.604], ["Al", 2.12, 0.0, 19.606]], "upper_crystal": {"fills_the_heights_above_A": 20.356, "vectors_A": [[-4.2512, 0.0, 0.0], [0.0, -4.2512, 0.0], [2.1256, 2.1256, 3.0061]], "atoms_A": [["Al", 2.117, -0.001, 16.599], ["Al", 2.117, 4.25, 19.605], ["Au", 2.117, -2.126, 15.096]]}}, "run_times": ["r²SCAN relaxation of the bulk, in our DFT code (3 atoms): 7 s on 16 vCPUs (Intel Xeon).", "r²SCAN relaxation of the faulted cell, in our DFT code (39 atoms): 218 s on 16 vCPUs (Intel Xeon).", "r²SCAN single points of the grains' perfect crystals, in our DFT code, 2 runs (3 atoms): 10 to 108 s each on 16 vCPUs (AMD EPYC, AMD EPYC 9755).", "r²SCAN single point of the bicrystal, in our DFT code (39 atoms): 292 s on 32 vCPUs (AMD EPYC).", "PBEsol relaxation of the bulk, in our DFT code (3 atoms): 28 s on 16 vCPUs (Intel Xeon).", "PBEsol single point of the bicrystal, in our DFT code (39 atoms): 110 s on 32 vCPUs (AMD EPYC).", "PBEsol single points of the grains' perfect crystals, in our DFT code (3 atoms): 57 s on 16 vCPUs (Intel Xeon Platinum 8488C).", "RPBE relaxation of the bulk, in our DFT code (3 atoms): 19 s on 16 vCPUs (Intel Xeon).", "RPBE single point of the bicrystal, in our DFT code (39 atoms): 310 s on 32 vCPUs (AMD EPYC 9755).", "RPBE single points of the grains' perfect crystals, in our DFT code (3 atoms): 47 s on 16 vCPUs (Intel Xeon 6975P-C).", "r²SCAN transmission in our DFT code (51 atoms): 7,186 s on 32 vCPUs (AMD EPYC).", "PBEsol transmission in our DFT code (51 atoms): 473 s on 32 vCPUs (AMD EPYC).", "LAK transmission in our DFT code (51 atoms): 10,039 s on 32 vCPUs (AMD EPYC 9755).", "PBEsol+SOC transmission in our DFT code (51 atoms): 9,441 s on 32 vCPUs (AMD EPYC)."]}